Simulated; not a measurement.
{"formula": "Sb4Se3S3", "space_group": "P2_1/m", "property": "band gap", "method": {"name": "HSE06, without phonons or spin–orbit coupling, but for the values that name the coupling", "program": "dft", "known_error": "In our tests on 150 semiconductors to which it gave 1 to 4 eV, HSE06 missed the measured gap by 0.3 eV on average, and was up to about 1 eV too narrow in ionic ones."}, "notes": ["HSE06's band edges were sought on its k-mesh, at points where the ground state's bands lie at or near their edges, and where its own levels pointed to a narrower gap. So a place that symmetry doesn't fix is usually taken from those bands, and is only rough.", "The change that spin–orbit coupling makes to the gap is from HSE06 made self-consistent with it.", "In our tests on 16 gaps under 4 eV, HSE06 with the coupling was 0.2 eV narrower than measured on average, and it can be 1 eV narrower in an ionic crystal.", "Coordinates of k are in the reciprocal axes of the conventional cell."], "values": {"band_gap_eV": 1.53, "gap_type": "indirect", "valence_top_at": "near k = (0.15, 0.02, −0.44)", "conduction_bottom_at": "zone-boundary point k = (0.5, 0, 0)", "least_direct_gap_eV": 1.64, "least_direct_gap_at": "near k = (0.27, 0, −0.41)", "band_gap_with_spin_orbit_eV": 1.48, "least_direct_gap_with_spin_orbit_eV": 1.59}, "measured": ["Measured on Sb4(SeS)3 (alloy, Pnma): band gap 1.33 eV (nanostructure, optical absorption)."], "structure": {"cell": {"a": 11.366, "b": 3.913, "c": 11.876, "beta": 91}, "sites": [["Sb", "2e", 0.0246, 0.25, 0.3555], ["Sb", "2e", 0.4655, 0.25, 0.858], ["Sb", "2e", 0.6762, 0.25, 0.5312], ["Sb", "2e", 0.8296, 0.25, 0.0269], ["Se", "2e", 0.443, 0.25, 0.3698], ["Se", "2e", 0.697, 0.25, 0.2094], ["Se", "2e", 0.817, 0.25, 0.7128], ["S", "2e", 0.0586, 0.25, 0.8836], ["S", "2e", 0.1237, 0.25, 0.5415], ["S", "2e", 0.3784, 0.25, 0.0462]], "relaxed_in": "r²SCAN+rVV10", "starting_structure": "an ordered model of a disordered alloy, made by putting other elements into a structure from the Materials Project or the Crystallography Open Database and relaxing it with the learned potential PET-OMat"}, "ground_state": {"method": "r²SCAN+rVV10", "program": "dft", "energy_above_hull_meV_per_atom": 1, "band_gap_eV": 1.17, "band_gap_with_spin_orbit_eV": 1.13, "magnetic_order": "none"}, "run_times": {"this_property": ["HSE06 single point with band energies (20 atoms, 36 k-points, bands at 7 k-points): 44 s on 32 vCPUs (AMD EPYC).", "HSE06 single point with band energies (20 atoms, 6 k-points, bands at 4 k-points): 30 s on 16 vCPUs (AMD EPYC).", "HSE06+SOC single point with band energies (20 atoms, 6 k-points, bands at 4 k-points): 2.6 min on 32 vCPUs (AMD EPYC).", "Together these used 1.9 vCPU-hours."]}}